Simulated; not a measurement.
{"formula": "Zr3SeCl7", "space_group": "P3m1", "property": "Bader charges", "method": {"name": "r²SCAN+rVV10, with Bader's analysis of the density", "program": "our DFT code", "known_error": "In our tests on over 100 crystals, our DFT code's and VASP's mean charges of an element differed by 0.01 e in the median, and by about 0.3 e at most, in perchlorates, where our DFT code's match a calculation with all the electrons."}, "notes": ["A Bader charge is not an oxidation state: in a salt it's usually smaller, and in an alloy it also counts how the atoms share the space.", "Our own script averages the atoms' charges, and gives any maximum of the density on a bond between two like atoms of a non-metal or metalloid to those atoms.", "The remaining notes are on the crystal's structure and ground state.", "Without a U, the gap in r²SCAN+rVV10 of a compound with moments on an open d shell can be several times too narrow.", "r²SCAN+rVV10 can choose the wrong magnetic order, or give one to a crystal that really has none."], "caution": "The crystal's structure or ground state is in some doubt; see the notes after the results.", "structure": {"cell": {"a": 7.231, "c": 6.188}, "sites": [["Zr", "3d", 0.1503, 0.8497, 0], ["Se", "1a", 0, 0, 0.2941], ["Cl", "1b", "1/3", "2/3", 0.7649], ["Cl", "3d", 0.4973, 0.5027, 0.2202], ["Cl", "3d", 0.8324, 0.1676, 0.7501]], "relaxed_in": "r²SCAN+rVV10", "starting_structure": "a calculated one from the Alexandria database"}, "values": {"mean_charges_e": {"Zr": 1.95, "Se": -1.03, "Cl": -0.69}, "mean_basin_volumes_Å3": {"Zr": 13.7, "Se": 32.1, "Cl": 29.5}}, "ground_state": {"method": "r²SCAN+rVV10", "program": "our DFT code", "energy_above_hull_meV_per_atom": 3, "magnetic_order": "antiferromagnetic"}, "notes_on_the_results": {"notes": ["The remaining notes are on the crystal's structure and ground state.", "In its magnetic order, a distortion shifts atoms by up to 0.01 Å, which is averaged out in the structure that is given."]}, "run_times": {"this_property": ["Our DFT code, r²SCAN+rVV10 single point with Bader charges (22 atoms, 90 k-points, spin-polarised): 1.7 min on 16 vCPUs (Intel Xeon)."]}}